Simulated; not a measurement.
{"formula": "WTe2", "space_group": "Pmn2_1", "property": "thermal expansion", "method": {"name": "the quasi-harmonic approximation to first order (Grüneisen's relation), by finite displacements in r²SCAN+rVV10", "program": "The DFT code for the forces and stresses, with our own scripts for the phonons and their sums", "known_error": "In our test of r²SCAN+rVV10 on four simple layered crystals, none of them a halide, a metal or a magnet, the mean coefficient was up to 15% from the measured one, and an axis's up to a third."}, "notes": ["The phonons are frozen waves at the 5 distinct wavevectors of a superlattice 14.0 Å across, in supercells of up to 48 atoms, with the crystal pulled and pushed by up to 0.8%. The modes that bend and part the layers lie in a small part of the zone, so our own scripts interpolate the force constants to a dense mesh, leaving out the long-range field of any polar mode.", "The modes and the stiffness are kept as at 0 K, so above 300 K a real crystal's coefficient usually rises further than these do.", "The full quasi-harmonic approximation, which lets the crystal soften as it swells and here, as a simplification, takes each frequency as a straight line in the strain, is no surer than the first order.", "The listed modes are at the volume of 0 K, and their Grüneisen parameters are for pressure from all sides. A single mode's is less sure than a group's, above all at a low frequency.", "In a metal the axes are much less sure than their mean.", "Left out are defects, melting and other changes of phase, and any anharmonicity beyond the modes' shift with strain.", "A mean coefficient is over the directions, and at one temperature unless a range is named. The bulk moduli are Reuss's bound. Those at 0 and 300 K are the static lattice's at those temperatures' volumes, so they have only the softening that comes from swelling. The modes are grouped by frequency, and their Grüneisen parameters are weighted by heat capacity. Those, the thermal pressures and any compliances are at the volume of 0 K with zero-point motion, and the mean coefficient is the thermal pressure over three times the modulus there.", "Wavevectors q are in the reciprocal axes of the conventional cell.", "The values leave out spin–orbit coupling."], "caution": "Some of these results are doubtful; see the notes after them.", "values": {"mean_linear_expansion_at_300_K_1e-6_per_K": 6.6, "expansion_by_axis_at_300_K_1e-6_per_K": {"a": 9.6, "b": 7.3, "c": 3.0}, "thermal_pressure_by_axis_at_300_K_MPa_per_K": {"a": 1.6, "b": 1.7, "c": 0.4}, "compliances_at_0_K_per_TPa": {"S11": 9.43, "S22": 6.42, "S33": 36.2, "S12": -1.86, "S13": -5.34, "S23": -1.77}, "mean_linear_expansion_by_temperature_1e-6_per_K": {"100 K": 5.5, "200 K": 6.5, "300 K": 6.6, "400 K": 6.7, "500 K": 6.6, "700 K": 6.5, "1000 K": 6.3, "1300 K": 6.0}, "mean_linear_expansion_from_300_to_1000_K_1e-6_per_K": 6.5, "fully_quasi_harmonic_expansion_at_300_K_1e-6_per_K": 6.9, "electrons_part_of_expansion_1e-6_per_K": -0.2, "mean_gruneisen_parameter_at_300_K": 0.39, "mean_frequency_by_third_of_the_modes_cm-1": {"lowest": 79, "middle": 137, "highest": 195}, "gruneisen_parameter_by_third_of_the_modes": {"lowest": 0.6, "middle": 0.3, "highest": 0.3}, "part_of_mean_expansion_by_third_of_the_modes_1e-6_per_K": {"lowest": 3.3, "middle": 2.0, "highest": 1.5}, "thermal_pressure_at_300_K_MPa_per_K": 0.58, "zero_point_swelling_percent_of_volume": 0.17, "volume_at_300_K_Å3_per_atom": 26.51, "density_at_300_K_g_per_cm3": 9.17, "static_bulk_modulus_GPa": 30, "bulk_modulus_at_0_K_GPa": 29, "bulk_modulus_at_300_K_GPa": 28, "heat_capacity_at_constant_pressure_at_300_K_J_per_K_mol_atoms": 24.1, "specific_heat_at_300_K_J_per_g_K": 0.165, "electrons_part_of_heat_capacity_J_per_K_mol_atoms": 0.1, "calculated_wavevectors": [{"at": "Γ", "modes_as_cm-1_and_gruneisen_parameter": [[4, 21.0], [22, 6.8], [28, 6.7], [81, -0.2], [88, 0.7], [88, 0.5], [89, 0.7], [112, 0.6], [112, 0.6], [116, 0.5], [117, 0.2], [117, 0.7], [120, 0.5], [126, 0.1], [132, 0.5], [134, 0.3], [134, 0.1], [136, 0.4], [137, 0.4], [156, 0.2], [157, 0.3], [159, 0.2], [160, 0.4], [161, 0.4], [162, 0.6], [173, 0.47], [174, 0.51], [212, 0.15], [212, 0.12], [214, 0.26], [216, 0.29], [239, 0.06], [239, 0.11]]}, {"at": "q = (0, 1/2, 0)", "modes_as_cm-1_and_gruneisen_parameter": [[42, -0.7], [42, 0.1], [50, 0.8], [52, 1.8], [61, 0.1], [61, 0.1], [64, 0.8], [65, 1.0], [93, 0.1], [94, 0.1], [108, 0.1], [109, 0.2], [112, 0.3], [112, 0.4], [115, 0.7], [115, 0.7], [117, 0.3], [118, 0.4], [126, 0.0], [127, 0.3], [148, 0.4], [149, 0.4], [155, 0.1], [155, 0.2], [157, 0.2], [157, 0.2], [162, 0.4], [162, 0.4], [170, 0.45], [170, 0.53], [209, 0.36], [209, 0.36], [219, 0.12], [219, 0.13], [239, 0.11], [239, 0.11]]}, {"at": "q = (1/4, 1/4, 0)", "modes_as_cm-1_and_gruneisen_parameter": [[47, 0.7], [52, 1.6], [55, 0.2], [56, 0.7], [76, 0.1], [77, 0.6], [85, 0.3], [86, 0.4], [97, 0.1], [100, 0.3], [116, 0.2], [118, 0.3], [119, 0.3], [121, 0.4], [126, 0.1], [129, 0.4], [134, 0.4], [134, 0.4], [141, 0.4], [142, 0.5], [144, 0.4], [144, 0.5], [151, 0.3], [153, 0.4], [169, 0.3], [169, 0.4], [176, 0.27], [177, 0.38], [181, 0.29], [182, 0.32], [201, 0.22], [202, 0.25], [217, 0.19], [217, 0.2], [229, 0.13], [229, 0.12]]}, {"at": "q = (1/2, 0, 0)", "modes_as_cm-1_and_gruneisen_parameter": [[77, 0.0], [77, 0.0], [82, 0.6], [82, 0.6], [86, -0.4], [86, -0.4], [87, -0.4], [87, -0.4], [109, 0.2], [109, 0.2], [111, 0.2], [111, 0.2], [114, 0.4], [114, 0.4], [116, 0.6], [116, 0.6], [150, 0.4], [150, 0.4], [150, 0.5], [150, 0.5], [157, 0.3], [157, 0.3], [159, 0.5], [159, 0.5], [175, 0.35], [175, 0.35], [175, 0.34], [175, 0.34], [190, 0.29], [190, 0.29], [190, 0.3], [190, 0.3], [220, 0.11], [220, 0.11], [221, 0.23], [221, 0.23]]}, {"at": "q = (1/2, 1/2, 0)", "modes_as_cm-1_and_gruneisen_parameter": [[74, -0.2], [74, -0.2], [74, -0.1], [74, -0.1], [92, 0.3], [92, 0.3], [92, 0.4], [92, 0.4], [120, 0.2], [120, 0.2], [121, 0.3], [121, 0.3], [123, 0.1], [123, 0.1], [124, 0.2], [124, 0.2], [141, 0.3], [141, 0.3], [142, 0.5], [142, 0.5], [158, 0.4], [158, 0.4], [158, 0.4], [158, 0.4], [170, 0.43], [170, 0.43], [171, 0.46], [171, 0.46], [194, 0.27], [194, 0.27], [194, 0.29], [194, 0.29], [222, 0.12], [222, 0.12], [223, 0.25], [223, 0.25]]}]}, "measured": ["Measured: density 9.43 g/cm³ (orthorhombic, 298 K).", "Measured: density 9.43 g/cm³."], "structure": {"cell": {"a": 3.5, "b": 6.278, "c": 14.383}, "sites": [["W", "2a", 0, 0.0565, 0], ["W", "2a", 0, 0.5882, 0.4853], ["Te", "2a", 0, 0.1921, 0.3914], ["Te", "2a", 0, 0.3144, 0.8481], ["Te", "2a", 0, 0.6603, 0.0938], ["Te", "2a", 0, 0.8453, 0.6371]], "relaxed_in": "r²SCAN+rVV10", "starting_structure": "a calculated one from the Materials Project"}, "ground_state": {"method": "r²SCAN+rVV10", "program": "dft", "energy_above_hull_meV_per_atom": 0, "magnetic_order": "none"}, "notes_on_the_results": {"notes": ["As a check, a set that samples the zone more coarsely (the 3 distinct wavevectors of a superlattice 9.4 Å across, in supercells of up to 48 atoms) gives a mean coefficient of 6.5 × 10⁻⁶/K and a mean Grüneisen parameter of 0.37. Along an axis the two sets' coefficients differ by up to 0.6 × 10⁻⁶/K.", "In the coarser set of wavevectors, the Grüneisen parameters of the groups of modes differ by up to 0.04, and their mean frequencies by up to 1%.", "Modes with a negative Grüneisen parameter cancel 1% of what the rest adds to the mean coefficient. In the coarser set that share is 1%.", "In DFT the crystal has no imaginary mode at the wavevectors that were calculated for these numbers, at the volume that it has at rest. The electrons are smeared by 0.25 eV, which can hide an instability that comes from states near the Fermi level. The crystal is stable throughout the zone in the learned potentials PET-OMAD and PET-OMat, on structures that the potentials relaxed and DFT didn't.", "In its harmonic spectrum, by frozen waves, a mode at Γ or on the zone's boundary is too soft, beside the calculation's noise, to be sure of its frequency or that it's real.", "The remaining notes are on the crystal's structure and ground state.", "The ground state's bands, in r²SCAN+rVV10, touch or overlap only slightly, and that functional can close a real gap."]}, "run_times": {"this_property": ["The learned potential PET-OMAD, relaxation, and quasi-harmonic phonons in supercells (12-atom unit cell): 62 s on 4 vCPUs (Intel Xeon).", "The learned potential PET-MAD, relaxation and elastic constants (12 atoms): 17 s on 4 vCPUs (Intel Xeon).", "The learned potential PET-OMat, relaxation, and quasi-harmonic phonons in supercells (12-atom unit cell): 70 s on 4 vCPUs (Intel Xeon).", "r²SCAN+rVV10 single point, 524 runs: from 9 s (12 atoms, 96 k-points) to 3.8 min (48 atoms, 24 k-points) on 16 vCPUs, summing to 5.9 h.", "Together these used 95 vCPU-hours."]}}